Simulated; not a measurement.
{"material": "amorphous SiO₂/largely crystalline HfO₂ with an oxide layer of 50% Ce and 50% Nb", "family": "dipole layers between amorphous silica and largely crystalline hafnia", "design": {"dopant": "Nb", "codopant": "Ce", "share": 50}, "added_cations_1e14_per_cm2": {"Ce": 3.63, "Nb": 3.63}, "method": "Learned potentials made this structure. NEP89 quenched the two films, and PET-MAD relaxed them, and then, with every mass set to 25 u, melted the middle of the stack at 5000 K, held it at 3200 K for 4.5 ps, cooled it to 1400 K in 9 ps and then to 100 K, and relaxed it. r²SCAN at 500 eV (PAW, Γ point, dipole correction) then relaxed it for up to 12 steps, towards 0.12 eV/Å. Atoms tagged 0 stayed where the potentials put them, and those tagged 2 moved as one body. The undoped stacks' and crystalline oxides' values were calculated beforehand in the DFT code, with the same PAW files. A threshold shift is the vacuum step of a blank, which is the same stack with a layer of HfO₂, less this stack's.", "check_against_measurements": "This method missed its check: for six elements, differences between mean shifts were 0.32 V off, where 0.25 was allowed and predicting no change gives 0.44. That supports a large change's direction, and not its size. The other quantities are unchecked. No measured shift was compared for Ce. No measured shift was compared for Nb.", "limits": "There is no silicon channel, gate metal or fixed charge, and the layer was put at the interface by hand. The potentials have no explicit long-range electrostatics. PET-MAD's energies favour large dipoles more than r²SCAN's do, so it probably exaggerates differences between layers. The slab's free faces can set its gap. The melt's height is fixed by an assumed volume for each oxide, which the added thickness mostly repeats.", "note": "This is one small glass. Its step scatters from glass to glass by 0.6 to 1.2 V, depending on the layer, so only the mean of many is a prediction. A state's shares are as the DFT code divides it among the atoms, and another division would give other shares.", "zero_of_the_shifts": "The blank only adds HfO₂ to HfO₂, which should shift nothing, yet its vacuum step lies 0.26 ± 0.05 V from that of the stack with no layer, for an unknown cause. So the zero of these shifts is unsure by about that much, and those from the blank were mostly more negative than the measured ones.", "threshold_shift_of_all_cells_V": {"mean": -0.477, "standard_error": 0.052, "cells": 123, "mean_from_the_stack_with_no_layer": -0.204}, "r2SCAN": {"vacuum_step_hafnia_less_silica_eV": -1.208, "slab_gap_eV": 1.296, "highest_filled_state_shares": {"O": 0.94, "Si": 0.0, "Hf": 0.05, "Ce": 0.01, "Nb": 0.0}, "lowest_empty_state_shares": {"O": 0.03, "Si": 0.0, "Hf": 0.0, "Ce": 0.97, "Nb": 0.0}, "threshold_shift_V": -0.795, "largest_force_left_eV_per_angstrom": 0.083, "dopants": {"Ce": {"effective_coordination_number": 4.52, "oxygen_bond_angstrom": 2.207, "share_of_its_oxygens_on_Si": 0.33, "share_of_its_oxygens_on_Hf": 0.67}, "Nb": {"effective_coordination_number": 5.47, "oxygen_bond_angstrom": 1.969, "share_of_its_oxygens_on_Si": 0.25, "share_of_its_oxygens_on_Hf": 0.7}}, "Si_O_Si_bridges": 41, "oxygens_on_one_Si": 14, "O_O_bonds": 0}, "structure_from_the_learned_potentials": {"cell_angstrom": [10.5, 10.5, 30.0], "elements": "O O Si O Si Si Si O O O O Si O O O O O O O Si O Si O Si O Si Si O O Si O Si O O O O O Si O O Si O Si Si O O Si O O O O Si Si O O O Si O Si O O O O O O O O Si O Si Si O Hf O O Hf O Hf O O Hf O Hf O O O O O Hf Hf O O Hf O O O O Hf O O Hf O O O O O O O Hf Hf O O O O Hf O Hf O Hf Hf O O Hf Hf Hf O O Hf O O Hf O Hf O O O O Hf O Hf O O O O Ce O Ce Nb O Ce O Ce O O O O O O O O O Nb Nb O O Nb O O O O", "tags": "01110001101101101001010101101101101111000100010111111011000110001001110122111111122221211221121121211211112212212122222112221121222221112211212111111111111111111111111111", "positions_angstrom": [[1.367, 3.552, 9.032], [0.925, 5.038, 11.162], [6.72, 5.091, 9.541], [4.97, 4.125, 12.473], [2.68, 0.043, 7.237], [1.785, 3.06, 7.536], [7.221, 2.867, 5.921], [5.054, 6.917, 12.679], [8.94, 9.562, 10.955], [1.906, 1.447, 7.469], [6.694, 8.319, 11.115], [5.381, 7.399, 11.204], [5.672, 4.278, 8.624], [9.502, 9.218, 15.367], [2.221, 6.982, 12.691], [3.459, 10.0, 8.583], [3.321, 2.817, 14.05], [0.466, 3.497, 6.611], [2.461, 7.602, 8.563], [0.166, 1.197, 12.347], [6.526, 1.433, 5.52], [8.815, 7.793, 15.678], [8.234, 2.994, 7.273], [7.404, 9.646, 10.567], [9.153, 5.465, 6.543], [6.609, 4.012, 12.226], [7.855, 1.539, 13.773], [6.089, 9.77, 6.754], [6.658, 0.408, 11.19], [5.665, 0.419, 12.469], [8.081, 5.749, 8.861], [10.45, 9.085, 10.837], [0.291, 2.35, 11.183], [5.876, 3.805, 6.134], [1.197, 1.455, 13.506], [0.13, 7.566, 11.335], [5.746, 6.144, 10.273], [1.324, 3.533, 10.678], [10.291, 7.312, 7.856], [7.688, 7.738, 7.331], [4.943, 3.433, 7.444], [3.907, 6.017, 16.392], [8.811, 6.591, 7.664], [9.366, 3.856, 6.391], [3.839, 0.305, 6.089], [3.975, 8.142, 10.672], [5.399, 0.698, 6.486], [2.766, 3.21, 11.355], [8.758, 4.691, 15.247], [6.88, 9.047, 19.386], [8.19, 7.156, 14.346], [0.809, 6.322, 12.169], [7.673, 5.631, 14.512], [5.242, 8.067, 8.544], [7.148, 4.058, 10.711], [9.169, 1.065, 12.941], [3.756, 8.474, 9.115], [8.5, 3.417, 5.001], [6.584, 8.789, 7.921], [4.67, 1.625, 12.114], [7.553, 7.967, 16.693], [1.533, 9.385, 6.94], [3.312, 3.668, 7.234], [7.314, 9.8, 8.97], [6.648, 0.43, 13.773], [0.505, 9.265, 9.333], [5.182, 1.82, 7.676], [9.84, 10.159, 16.656], [7.184, 2.702, 12.892], [3.827, 2.905, 12.549], [1.046, 8.33, 8.119], [0.72, 10.186, 11.793], [8.465, 9.665, 23.464], [4.967, 0.6, 24.992], [8.625, 9.77, 21.329], [1.938, 1.798, 15.321], [6.922, 6.401, 18.814], [3.356, 9.136, 16.472], [5.36, 9.507, 21.383], [2.496, 6.071, 18.946], [10.062, 1.095, 21.038], [10.213, 5.533, 23.183], [1.461, 4.414, 23.468], [3.215, 0.277, 23.18], [3.214, 5.524, 23.174], [10.051, 6.867, 19.151], [10.215, 0.282, 23.172], [0.416, 3.328, 15.55], [8.56, 5.345, 19.493], [6.715, 7.0, 24.565], [1.463, 0.599, 24.993], [9.951, 6.786, 16.283], [2.876, 6.109, 20.942], [1.46, 3.041, 24.943], [1.363, 1.742, 21.439], [5.031, 4.791, 18.064], [4.96, 3.042, 24.947], [6.627, 3.338, 20.804], [3.213, 2.998, 22.986], [3.927, 8.124, 14.734], [6.69, 0.28, 20.572], [8.462, 5.853, 24.999], [8.301, 6.98, 21.012], [6.359, 0.888, 18.646], [1.305, 7.184, 21.238], [3.072, 0.781, 19.737], [10.214, 8.256, 22.986], [6.714, 8.254, 22.982], [6.393, 7.738, 20.876], [10.215, 7.003, 24.571], [4.964, 5.851, 24.988], [4.846, 4.208, 21.381], [10.215, 3.006, 22.985], [7.301, 3.745, 18.98], [3.215, 6.998, 24.561], [3.214, 8.25, 22.978], [10.216, 1.749, 24.566], [6.716, 0.281, 23.175], [6.715, 1.747, 24.57], [3.09, 2.616, 20.993], [8.316, 4.435, 21.29], [8.466, 0.599, 24.992], [1.464, 9.664, 23.464], [3.215, 1.747, 24.571], [10.047, 8.003, 20.87], [5.238, 1.773, 20.718], [8.464, 8.294, 24.938], [1.041, 7.28, 17.749], [4.964, 8.292, 24.936], [8.466, 3.041, 24.94], [4.964, 4.409, 23.468], [6.715, 5.529, 23.176], [8.465, 4.416, 23.47], [2.812, 10.44, 14.903], [8.091, 2.01, 15.279], [0.061, 9.282, 17.828], [1.466, 8.293, 24.937], [4.966, 9.663, 23.464], [2.47, 0.558, 17.279], [6.652, 9.669, 17.5], [1.466, 5.852, 24.994], [0.071, 1.202, 19.076], [6.709, 3.002, 22.989], [3.104, 3.076, 16.603], [3.933, 5.939, 14.142], [0.69, 9.771, 20.685], [2.792, 9.135, 13.221], [0.323, 5.164, 15.22], [4.739, 6.808, 20.779], [9.05, 2.718, 17.029], [3.183, 3.366, 19.117], [4.384, 1.668, 18.069], [1.934, 4.367, 21.326], [6.33, 5.681, 15.496], [10.396, 5.873, 13.428], [5.006, 0.04, 16.696], [1.75, 8.076, 16.07], [0.144, 0.968, 16.199], [9.71, 4.211, 18.189], [7.234, 5.248, 13.028], [4.679, 9.674, 12.597], [5.801, 6.355, 17.261], [3.105, 4.702, 17.642], [8.081, 1.752, 20.907], [1.376, 5.388, 16.914], [1.578, 10.434, 18.967], [2.046, 5.116, 14.469], [2.422, 8.742, 18.494], [5.056, 8.087, 17.411], [8.408, 0.174, 17.238]]}, "structure_after_r2SCAN": {"cell_angstrom": [10.5, 10.5, 30.0], "elements": "O O Si O Si Si Si O O O O Si O O O O O O O Si O Si O Si O Si Si O O Si O Si O O O O O Si O O Si O Si Si O O Si O O O O Si Si O O O Si O Si O O O O O O O O Si O Si Si O Hf O O Hf O Hf O O Hf O Hf O O O O O Hf Hf O O Hf O O O O Hf O O Hf O O O O O O O Hf Hf O O O O Hf O Hf O Hf Hf O O Hf Hf Hf O O Hf O O Hf O Hf O O O O Hf O Hf O O O O Ce O Ce Nb O Ce O Ce O O O O O O O O O Nb Nb O O Nb O O O O", "tags": "01110001101101101001010101101101101111000100010111111011000110001001110122111111122221211221121121211211112212212122222112221121222221112211212111111111111111111111111111", "positions_angstrom": [[1.367, 3.552, 9.032], [1.208, 5.19, 11.197], [6.709, 5.116, 9.549], [5.174, 4.304, 12.641], [2.68, 0.043, 7.237], [1.785, 3.06, 7.536], [7.221, 2.867, 5.921], [5.185, 7.036, 12.68], [8.995, 9.588, 10.981], [1.906, 1.447, 7.469], [6.728, 8.388, 11.09], [5.415, 7.476, 11.178], [5.672, 4.278, 8.624], [9.859, 9.436, 15.464], [2.364, 7.245, 12.801], [3.459, 10.0, 8.583], [3.316, 3.0, 13.958], [0.466, 3.497, 6.611], [2.461, 7.602, 8.563], [0.398, 1.258, 12.446], [6.526, 1.433, 5.52], [9.145, 8.013, 15.731], [8.234, 2.994, 7.273], [7.464, 9.704, 10.565], [9.153, 5.465, 6.543], [6.801, 4.202, 12.324], [8.062, 1.709, 13.845], [6.089, 9.77, 6.754], [6.792, 0.505, 11.196], [5.832, 0.558, 12.5], [8.081, 5.749, 8.861], [10.516, 9.15, 10.861], [0.61, 2.501, 11.397], [5.876, 3.805, 6.134], [1.458, 1.187, 13.636], [0.255, 7.654, 11.403], [5.744, 6.194, 10.258], [1.546, 3.666, 10.693], [10.291, 7.312, 7.856], [7.688, 7.738, 7.331], [4.943, 3.433, 7.444], [4.202, 6.339, 16.548], [8.811, 6.591, 7.664], [9.366, 3.856, 6.391], [3.839, 0.305, 6.089], [4.002, 8.207, 10.678], [5.399, 0.698, 6.486], [3.063, 3.392, 11.238], [9.012, 4.914, 15.296], [7.259, 9.262, 19.523], [8.523, 7.384, 14.389], [1.033, 6.47, 12.228], [7.959, 5.868, 14.524], [5.242, 8.067, 8.544], [7.183, 4.152, 10.761], [9.396, 1.233, 13.036], [3.756, 8.474, 9.115], [8.5, 3.417, 5.001], [6.584, 8.789, 7.921], [4.9, 1.826, 12.195], [7.89, 8.196, 16.747], [1.533, 9.385, 6.94], [3.312, 3.668, 7.234], [7.314, 9.8, 8.97], [6.85, 0.603, 13.78], [0.505, 9.265, 9.333], [5.182, 1.82, 7.676], [10.188, 10.352, 16.778], [7.442, 2.924, 13.001], [4.016, 3.105, 12.536], [1.046, 8.33, 8.119], [0.814, 10.286, 11.74], [8.865, 9.874, 23.593], [5.367, 0.809, 25.12], [9.03, 9.973, 21.46], [2.224, 1.978, 15.397], [7.314, 6.58, 18.811], [3.748, 9.342, 16.572], [5.751, 9.722, 21.52], [2.866, 6.255, 19.048], [10.463, 1.293, 21.162], [10.613, 5.742, 23.311], [1.861, 4.622, 23.597], [3.615, 0.486, 23.308], [3.614, 5.733, 23.302], [10.46, 7.083, 19.245], [10.615, 0.491, 23.3], [0.675, 3.499, 15.58], [8.932, 5.568, 19.578], [7.115, 7.209, 24.693], [1.863, 0.808, 25.121], [10.287, 7.005, 16.334], [3.28, 6.32, 21.064], [1.861, 3.25, 25.071], [1.788, 1.924, 21.526], [5.428, 4.912, 17.965], [5.36, 3.251, 25.075], [7.024, 3.559, 20.944], [3.613, 3.207, 23.115], [4.226, 8.369, 14.795], [7.058, 0.512, 20.701], [8.862, 6.061, 25.127], [8.677, 7.195, 21.07], [6.69, 1.117, 18.768], [1.697, 7.375, 21.359], [3.5, 1.017, 19.783], [10.614, 8.464, 23.114], [7.114, 8.463, 23.11], [6.772, 7.971, 21.023], [10.615, 7.212, 24.699], [5.364, 6.06, 25.116], [5.241, 4.448, 21.502], [10.615, 3.215, 23.113], [7.668, 3.963, 19.114], [3.615, 7.206, 24.69], [3.614, 8.459, 23.106], [10.616, 1.958, 24.695], [7.116, 0.49, 23.303], [7.115, 1.956, 24.698], [3.512, 2.828, 21.111], [8.706, 4.665, 21.398], [8.866, 0.808, 25.121], [1.864, 9.873, 23.592], [3.615, 1.956, 24.699], [10.44, 8.207, 20.99], [5.63, 1.988, 20.912], [8.864, 8.503, 25.066], [1.402, 7.488, 17.811], [5.364, 8.501, 25.064], [8.866, 3.25, 25.068], [5.364, 4.618, 23.596], [7.115, 5.738, 23.305], [8.865, 4.625, 23.598], [3.299, 10.733, 15.044], [8.305, 2.16, 15.366], [0.437, 9.496, 17.94], [1.867, 8.502, 25.065], [5.366, 9.872, 23.592], [2.81, 0.78, 17.372], [7.005, 9.871, 17.65], [1.866, 6.06, 25.122], [0.46, 1.406, 19.19], [7.109, 3.211, 23.117], [3.414, 3.298, 16.645], [4.168, 6.206, 14.272], [1.088, 9.971, 20.793], [2.897, 9.431, 13.404], [0.581, 5.346, 15.296], [5.138, 7.033, 20.818], [9.354, 2.882, 17.105], [3.623, 3.598, 19.201], [4.737, 1.921, 18.098], [2.36, 4.569, 21.436], [6.611, 5.952, 15.502], [10.633, 5.96, 13.479], [5.376, 0.258, 16.817], [2.079, 8.371, 16.136], [0.464, 1.182, 16.326], [10.007, 4.463, 18.169], [7.476, 5.469, 13.049], [4.774, 9.862, 12.596], [6.168, 6.568, 17.312], [3.45, 4.934, 17.728], [8.48, 1.958, 21.006], [1.711, 5.586, 16.979], [1.971, 10.642, 19.084], [2.301, 5.336, 14.536], [2.796, 8.944, 18.58], [5.434, 8.314, 17.525], [8.764, 0.366, 17.369]]}, "run_times": ["melt and quench of 2 cells with the learned potential PET-MAD, 64 runs (170 atoms): 2,594 to 6,460 s each on 4 vCPUs (AMD EPYC, Intel Xeon).", "r²SCAN relaxation, 128 runs (170 atoms): 470 to 13,228 s each on 16 vCPUs (AMD EPYC, Intel Xeon).", "HSE06 single point, 4 runs (170 atoms): 803 to 1,091 s each on 16 vCPUs (AMD EPYC)."]}